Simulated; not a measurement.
{"formula": "La2Cu5Al5", "space_group": "Pmmm", "property": "orbital make-up of the electronic states", "method": {"name": "r²SCAN, with Löwdin's projections of the states", "program": "our DFT code", "known_error": "In our tests on 61 crystals, our DFT code and VASP agreed within 0.05 eV on a centre and 1 point on a share nine times in ten, but another choice of orbitals often changes a share by 10 to 60% of itself, and typically moves a centre by 0.1 eV, or by 0.3 for an early metal's d and 0.7 for a metal's p."}, "notes": ["Our DFT code projects the states on free atoms' orbitals, made orthogonal by Löwdin's method, and our own script averages over energy, so counts and shares are approximate.", "A shell's centre is the mean energy of the middle 80% of its filled states, over all its element's atoms, and its marks are the means around their 10% and 90% points. Its count includes its share of the bonds, so a formally empty shell has one too.", "Energies are from the Fermi level, and states are counted down to −12 eV, or −17 for La 5d and Al 3p. A shell may have gaps between its marks, so its centre is a mean and needn't be a level. Weight in a distant band can pull a mark far out, and the centre too.", "Densities of states are of both spins, and are converged to about 5%, except beside narrow peaks and in dips. Those at the Fermi level are averaged over about 0.1 eV, so beside a steep edge they take in its tail.", "The rest of the states lies in shells that aren't named, such as most elements' outer s, or in no orbital, as between the atoms. Most metals' empty p shells aren't projected on, so their neighbours' counts and shares take in part of that weight.", "The d shell of La is wide enough to take in part of the neighbours' states, so its weight in the filled states and at the Fermi level can be too high.", "The f shell of La is empty in the free atom, so its count is mixed in from other states, and its weight in the filled states and at the Fermi level depends much on the projection."], "values": {"filled_shells": {"La 5d": {"electrons_per_atom": 2.4, "centre_eV": -2.32, "lower_mark_eV": -6.0, "upper_mark_eV": -0.4}, "La 4f": {"electrons_per_atom": 0.2, "centre_eV": -1.87, "lower_mark_eV": -4.5, "upper_mark_eV": -0.2}, "Cu 3d": {"electrons_per_atom": 9.7, "centre_eV": -3.41, "lower_mark_eV": -4.2, "upper_mark_eV": -2.4}, "Al 3p": {"electrons_per_atom": 2.5, "centre_eV": -3.18, "lower_mark_eV": -7.5, "upper_mark_eV": -0.6}}, "states_at_the_fermi_level_per_eV_per_atom": 0.32, "mean_states_per_eV_per_atom_in_ranges_from_the_fermi_level": {"−1.5 to 0 eV": 0.49, "−0.3 to 0 eV": 0.36, "0 to 0.3 eV": 0.31, "0 to 1.5 eV": 0.32}, "shares_at_the_fermi_level_percent": {"Al 3p": 40, "La 5d": 30, "Cu 3d": 10, "La 4f": 4, "the rest": 17}, "states_at_the_fermi_level_per_eV_per_atom_of_its_element": {"La 5d": 0.57, "La 4f": 0.071, "Cu 3d": 0.073, "Al 3p": 0.3}}, "structure": {"cell": {"a": 4.145, "b": 5.405, "c": 9.239}, "sites": [["La", "1a", 0, 0, 0], ["La", "1g", 0, 0.5, 0.5], ["Cu", "1d", 0.5, 0, 0.5], ["Cu", "2q", 0, 0, 0.3376], ["Cu", "2r", 0, 0.5, 0.1671], ["Al", "1f", 0.5, 0.5, 0], ["Al", "4v", 0.5, 0.2484, 0.2593]], "relaxed_in": "r²SCAN", "starting_structure": "a calculated one from the Alexandria database"}, "ground_state": {"method": "r²SCAN", "program": "our DFT code", "energy_above_hull_meV_per_atom": 0, "magnetic_order": "none"}, "notes_on_the_results": {"notes": ["Within 1.5 eV of the Fermi level the density of states, per eV and atom and averaged over about 0.1 eV, is highest (0.63) at the lower end of that range. Within 1.5 eV of the Fermi level it is lowest (0.25) at +0.50 eV."]}, "run_times": {"this_property": ["Our DFT code, r²SCAN single point with density of states (12 atoms, 252 k-points, 1,344-point k-mesh for the density of states): 29 s on 16 vCPUs (AMD EPYC)."]}}